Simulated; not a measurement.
{"formula": "CaLa2N", "space_group": "R3m", "property": "magnetic moments under pressure", "method": {"name": "r²SCAN+rVV10, from cells of slightly less and more volume with the shape and atoms relaxed, at 0 K", "program": "dft", "known_error": "In our tests of r²SCAN on three strongly magnetic metals, the net moment's fall with pressure was within 12% of the measured one in two of them, but three times too small in YFe₂, and in 29 crystals whose d ln m/d ln V was 1 or more, another meta-GGA found no magnetic order in half, and typically differed by a factor of two in the rest."}, "notes": ["The remaining notes are on the crystal's structure and ground state.", "r²SCAN+rVV10 can give a metal moments that are too large, or that the real one lacks, and can choose the wrong order."], "values": {"log_moment_slope_with_log_volume": 0.15, "hydrostatic_bulk_modulus_GPa": 37.7}, "structure": {"cell": {"a": 3.759, "c": 29.294}, "sites": [["Ca", "3a", 0, 0, 0], ["La", "3a", 0, 0, 0.2152], ["La", "3a", 0, 0, 0.4526], ["N", "3a", 0, 0, 0.8337]], "relaxed_in": "r²SCAN+rVV10", "starting_structure": "a calculated one from the Alexandria database"}, "ground_state": {"method": "r²SCAN+rVV10", "program": "dft", "energy_above_hull_meV_per_atom": 40, "magnetic_order": "ferromagnetic"}, "notes_on_the_results": {"notes": ["With 2% less and more volume (steps of 0.02 in ln V), and the shape and atoms relaxed, in the same magnetic order, the pressure changes by +0.78 and −0.72 GPa, which is a bulk modulus of 37.7 GPa. Each 1% of volume changes a by 0.30% and c by 0.39%.", "The integral of the spin density's size, which is 0.43 μB per atom, changes by −0.23% when squeezed and by +0.39% when stretched, so d ln m/d ln V is 0.15. The net moment changes by −0.004 and +0.007 μB per formula unit."]}, "run_times": {"this_property": ["r²SCAN+rVV10 relaxation in a fixed cell, 5 runs (4 atoms, 2,000 k-points, spin-polarised): from 71 s (1 step) to 2.2 min (4 steps) on 16 vCPUs (Intel Xeon), summing to 8.3 min."]}}